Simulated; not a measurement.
{"step": "CH3O* → HCHO* + H*", "face": "Ru(0001)", "about": "Part of a network of reactions for the thermal atomic layer deposition of Ru on itself. The slab was cut from the crystal at rev-vdW-DF2's lattice (a = 2.711, c = 4.276 Å), and is 6.4 Å thick, with its lowest 50% of atoms held. In rev-vdW-DF2's tests of this slab with Cl, CO and an adatom, a finer k-mesh than the energies' moved an energy of adsorption by up to 0.01 eV (0.5%), a wider cell (where the site was the same) by 0.01 eV (0.6%), and more held layers by 0.07 eV (3.3%), where the percentages are of those energies' mean size.", "method": "Plane-wave PAW DFT in our DFT code. rev-vdW-DF2 made the structures and vibrations, from starts that learned potentials proposed, and r²SCAN+rVV10, optB88-vdW and RPBE are single points on those structures. optB88-vdW is close kin to rev-vdW-DF2, so their agreement shows little, and RPBE has no dispersion, so it binds large fragments too weakly. A star marks what is adsorbed. Each fragment is alone in its cell on a clean face, where a film that grows is crowded and rough. Energies are electronic, with no zero-point energy unless they say so. The slab is Ru64, with its lowest 32 atoms held, in a cell of 1.02 nm² by 22.5 Å, with a dipole correction. Its k-mesh is 2×2 shifted for structures and 3×3 shifted for energies, which are extrapolated from a Gaussian smearing of 0.2 eV. Each energy had a search for lower electronic states. rev-vdW-DF2's also tested for a magnet, and the other methods have spin only where it found one. Wavenumbers are with the slab held still, so by the reduced mass the stretch of a bond to one of its atoms is too low, by up to about half where that atom is much the lighter. Reactants and products are each at their lowest found, and apart, from runs that aren't among those timed here. Atoms count as bonded within 1.22 times the sum of their covalent radii plus 0.1 Å, and hollows of different stacking aren't told apart.", "search": "The learned potential PET-MAD began 18 scans and 40 guesses with the bonds half made, and refined the lowest, which it also tried at 24 other places. Another learned potential climbed from 32 copies of the lowest tops. DFT tried 2 of the lowest paths, and a lower one may exist. Moves between sites and conformers are taken to be faster than the step. One calculator jumped between all these structures, which is the likely cause of any warning on its trajectory's energy.", "known_errors": ["Against 15 barriers of small molecules on Ru, Rh, Ir and NiAl, derived from measurements (three are those of functionals that match molecular beams, one of them RPBE), the mean absolute error was 0.41 eV (46% of the mean size) in rev-vdW-DF2, 0.50 (55%) in r²SCAN+rVV10, 0.35 (39%) in optB88-vdW and 0.16 (18%) in RPBE. On average rev-vdW-DF2 put the 7 from the gas 0.56 eV (77%) too low, the 5 splittings on the surface 0.29 eV (31%) too low and the 3 recombinations 0.28 eV (22%) too high. In rev-vdW-DF2, 29 differences between them of over 0.2 eV (0.87 on average) were 58% off, and 86% had the right sign. So rev-vdW-DF2 missed our pass mark (0.2 eV and 25%, with differences under 50% off and 85% right in sign). RPBE met it. Trends between faces are barely tested. No measured case had a halogen, a precursor or a large ligand, or was on Mo or a silicide.", "A random 162 steps were searched again on PET-MAD alone, about three times as hard and from another seed. In rev-vdW-DF2 its top was over 0.1 eV lower (about 14% of a typical barrier) in 24, and that much higher in 11. Only 10 of the lower ones were converged saddles that lead to the products, and those were at most 0.5 eV lower.", "As a test of the program alone, VASP made r²SCAN+rVV10 single points on the same structures for 1099 steps of smaller fragments without spin. Its barriers differed from our DFT code's by a mean 0.004 eV (0.6% of their mean size), and by at most 0.03."], "outcome": "The top is a saddle that was converged on DFT's forces, with a negative curvature along its mode. DFT relaxations from its two sides gave the structures before and after it. Those could stop at 0.05 eV/Å, so either may be a shelf and no true minimum.", "top_above_the_reactants_eV": {"rev-vdW-DF2": 0.71, "r²SCAN+rVV10": 0.71, "optB88-vdW": 0.79, "RPBE": 0.81, "range": "0.10 eV, 13% of their mean size (0.08 eV without RPBE)"}, "reaction_energy_eV": {"rev-vdW-DF2": -0.02, "r²SCAN+rVV10": -0.05, "optB88-vdW": 0.07, "RPBE": 0.13, "range": "0.18 eV, of values near zero (0.12 eV without RPBE)", "signs": "differ"}, "rates": {"about": "By transition-state theory, at kT/h over the highest in free energy of the top and the two sides, with no tunnelling, diffusion or count of equivalent paths. Where two fragments meet, a constant is per site, and is to be multiplied by both coverages. The adsorbate's atoms vibrate harmonically on a rigid slab, with imaginary modes and those under 50 cm⁻¹ raised to that, which understates the entropy of what is loosely bound.", "°C": [200, 300, 400], "forward": {"rev-vdW-DF2_zero_point_change_to_the_top_eV": -0.16, "rev-vdW-DF2_prefactor_over_the_top_at_300_°C_per_s": "3.4e+12", "log10_rate_constant_per_s": {"rev-vdW-DF2": [6.7, 7.7, 8.5], "r²SCAN+rVV10": [6.7, 7.7, 8.5], "optB88-vdW": [5.8, 7.0, 7.9], "RPBE": [5.6, 6.9, 7.8], "range": [1.1, 0.8, 0.7], "range_without_RPBE": [0.9, 0.7, 0.6]}}, "backward": {"rev-vdW-DF2_zero_point_change_to_the_top_eV": 0.0, "rev-vdW-DF2_prefactor_over_the_top_at_300_°C_per_s": "2.1e+13", "log10_rate_constant_per_s": {"rev-vdW-DF2": [5.5, 6.9, 7.9], "r²SCAN+rVV10": [5.2, 6.7, 7.7], "optB88-vdW": [5.6, 7.0, 8.0], "RPBE": [6.0, 7.4, 8.3], "range": [0.8, 0.7, 0.6], "range_without_RPBE": [0.4, 0.3, 0.3]}}}, "in_rev-vdW-DF2": {"apart": {"CH3O*": "O to 3 Ru", "HCHO*": "C to 1 Ru; O to 2 Ru", "H*": "H to 3 Ru"}, "along_the_path": {"before": {"eV_against_the_top_on_the_structures_mesh": -0.72, "parting_C1–H2_Å": 1.1, "bonded": "O to 3 Ru"}, "top": {"eV_against_the_top_on_the_structures_mesh": 0.0, "parting_C1–H2_Å": 1.49, "bonded": "C to 1 Ru; H to 1 Ru; O to 2 Ru"}, "after": {"eV_against_the_top_on_the_structures_mesh": -0.71, "parting_C1–H2_Å": 2.62, "bonded": "C to 1 Ru; H to 3 Ru; O to 2 Ru"}}, "at_the_top": {"bonds_to_the_slab_Å": {"C1–Ru(s)": [2.3], "H2–Ru(s)": [1.66], "O5–Ru(s)": [2.14, 2.15]}, "own_bonds_Å": {"C1–H3": 1.1, "C1–H4": 1.1, "C1–O5": 1.41}, "bader_charge_e": -0.51, "bader_charges_e": {"C1": 0.39, "H2": -0.03, "H3": 0.05, "H4": 0.05, "O5": -0.96}, "work_function_eV": {"clean": 5.3, "with_it": 4.91}, "d_band_centre_of_the_bonded_atoms_when_clean_eV": -1.46, "largest_move_of_a_slab_atom_Å": 0.08, "wavenumbers_cm-1": "791i 134 164 183 270 367 534 851 921 1197 1223 1403 1921 2920 2996", "structure_Å": "C1 0.00 0.00 2.19; H2 1.31 -0.44 1.64; H3 -0.27 -0.94 2.70; H4 0.55 0.68 2.86; O5 -1.15 0.66 1.72; Ru(s) 0.77 -0.44 0.07; Ru(s) -1.96 -0.39 0.04; Ru(s) -0.64 1.91 0.04"}}, "run_times": ["a search for a fragment's poses with the learned potential PET-MAD (69 atoms): 95 s on 16 vCPUs (AMD EPYC).", "a search for a step's saddles with the learned potential PET-MAD (69 atoms): 559 s on 16 vCPUs (AMD EPYC).", "rev-vdW-DF2 search for a saddle and its ends in our DFT code, with the learned potential PET-MAD choosing the steps (69 atoms): 653 s on 16 vCPUs (AMD EPYC).", "rev-vdW-DF2 relaxation of a slab in our DFT code (64 atoms): 29 s on 16 vCPUs (AMD EPYC).", "rev-vdW-DF2 single point on a slab in our DFT code, with a search for lower electronic states, 3 runs (64 to 69 atoms): 16 to 310 s each on 16 vCPUs (AMD EPYC).", "r²SCAN+rVV10 single point on a slab in our DFT code, with a search for lower electronic states, 2 runs (64 to 69 atoms): 126 to 130 s each on 16 vCPUs (AMD EPYC).", "optB88-vdW single point on a slab in our DFT code, with a search for lower electronic states, 2 runs (64 to 69 atoms): 32 to 42 s each on 16 vCPUs (AMD EPYC).", "RPBE single point on a slab in our DFT code, with a search for lower electronic states, 2 runs (64 to 69 atoms): 24 to 36 s each on 16 vCPUs (AMD EPYC).", "searches for saddles and their ends with a learned potential, and not DFT (69 atoms): 18 s on one shared H100.", "rev-vdW-DF2 force constants of an adsorbate by finite differences in our DFT code (69 atoms): 407 s on 16 vCPUs (AMD EPYC)."]}